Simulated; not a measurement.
{"formula": "Hg2AsCl2", "space_group": "C2/m", "property": "large polarons", "method": {"name": "r²SCAN+rVV10, by Fröhlich's model and Feynman's solution of it, from the band masses, the Born charges and the vibrations at Γ, with the response to a field in r²SCAN", "program": "dft", "known_error": "In our tests on six simple semiconductors and halides, the electrons' coupling lay within 20% of the value that follows from measurements in five (listed by Devreese, arXiv:cond-mat/0004497) and was half of it in CuCl (whose measured phonon we took from memory), and holes, edges of d or f bands and compounds of Pb, Bi or Po weren't tested."}, "notes": ["Spin–orbit coupling is left out. Where an edge is made of the levels of Hg or As, other than s levels, it can change that carrier's mass severalfold, and the other values change with the mass.", "Masses are in electron masses, at the polar phonons' energy from each band edge, and α is the Fröhlich coupling. The model leaves out short-range forces, which can trap a carrier whatever its α.", "Here k is in the reciprocal vectors of the cell that is given.", "The remaining notes are on the crystal's structure and ground state.", "The gap in r²SCAN+rVV10 is typically 20 to 30% too narrow, by our tests."], "caution": "Some of these results are doubtful; see the notes after them.", "structure": {"cell": {"a": 14.029, "b": 8.231, "c": 8.862, "beta": 97.2}, "sites": [["Hg", "4i", 0.2185, 0, 0.4793], ["Hg", "4i", 0.2775, 0, 0.9583], ["Hg", "8j", 0.0183, 0.247, 0.7561], ["As", "4i", 0.0423, 0, 0.3898], ["As", "4i", 0.4442, 0, 0.0919], ["Cl", "4i", 0.1103, 0, 0.0148], ["Cl", "4i", 0.3913, 0, 0.5198], ["Cl", "8j", 0.2313, 0.2247, 0.7389]], "relaxed_in": "r²SCAN+rVV10", "starting_structure": "a measured one from the Crystallography Open Database"}, "values": {"electron_frohlich_coupling": 1.66, "electron_polaron_binding_meV": 26, "electron_polaron_mass_m_e": 0.4, "hole_frohlich_coupling": 3.02, "hole_polaron_binding_meV": 47, "hole_polaron_mass_m_e": 2.0, "mean_longitudinal_polar_phonon_meV": 15}, "ground_state": {"method": "r²SCAN+rVV10", "program": "dft", "energy_above_hull_meV_per_atom": 0, "magnetic_order": "none"}, "notes_on_the_results": {"notes": ["ε∞ is 6.56 and ε₀ is 18.8, and 1/ε∞ − 1/ε₀, as a mean over directions, is 0.0983. The longitudinal polar modes that screen most lie between 9 and 30 meV. One mean stands for them only roughly.", "Electrons, at a point near k = (0.35, 0, −0.37): the conductivity mass is 0.29, and α uses ⟨√m⟩² = 0.30. Summed over the polar modes, α is 1.66, and with a mean phonon of 15 meV the length √(ħ/2mω) is 29.3 Å. The polaron is bound by 25.5 meV, and its mass is 0.40.", "Holes, at Γ: the conductivity mass is 0.90, and α uses ⟨√m⟩² = 1.0. Summed over the polar modes, α is 3.02, and with a mean phonon of 15 meV the length √(ħ/2mω) is 15.7 Å. The polaron is bound by 47.5 meV, and its mass is 2.0. With the band's anisotropy, the coupling is taken to add to the polaron's mass as α = 3.60 would in a round band. By direction and band, the masses run from about 0.47 to 1.9 or more, so one mass stands for them only roughly. Another valley at a point near k = (0.35, 0.5, 0.45), 0.05 eV further from the gap, is left out.", "The lowest vibration at Γ, at 13 cm⁻¹, is too near zero to tell whether the crystal would distort."]}, "run_times": {"this_property": ["r²SCAN+rVV10 finite-difference Γ-point phonons with their ground state (20 atoms, 36 k-points): 6.2 min on 16 vCPUs (Intel Xeon).", "r²SCAN DFPT permittivity and Born charges with their ground state (20 atoms, 36 k-points, further k-points of its own for the field's response): 2.8 min on 16 vCPUs (Intel Xeon).", "r²SCAN+rVV10 single point with band energies, 5 runs (20 atoms, 18 k-points): from 7 s (bands at 8 k-points) to 83 s (bands at 196 k-points) on 16 vCPUs (Intel Xeon), summing to 2.9 min.", "Together these used 3.2 vCPU-hours."]}}